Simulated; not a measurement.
{"formula": "CeH2CP2O6", "space_group": "C2/m", "property": "effective masses", "method": {"name": "r²SCAN+U without spin–orbit coupling or phonons, as the bare bands' conductivity masses, averaged over each edge's carriers at 300 K", "program": "The DFT code and BoltzTraP2 26.3.1"}, "notes": ["A carrier's mass is the harmonic mean over directions.", "The distance to the next band is the least at one k-point, among the states within 0.1 eV of the edge.", "A density-of-states mass gives the effective density of states at 300 K, and can lie under the conductivity mass where a band isn't parabolic.", "Values are capped at 50 mₑ. A heavier mass is only rough, and the interpolation's noise can make it far too light.", "Coordinates of k are in the reciprocal axes of the conventional cell.", "The remaining notes are on the crystal's structure and ground state.", "In our tests on UO₂, CeO₂ and CeF₃, the gap in r²SCAN+U was about 1 to 3 eV too narrow (against the measured gaps in Chen and Kaltsoyannis, J. Phys. Chem. C 126, 11426, 2022; Lukens et al., Chemical Science, 2023; and Itoh et al., Journal of Luminescence, 2009)."], "caution": "Some of these results are doubtful; see the notes after them.", "values": {"electron_mass_mₑ": "over 50", "electron_masses_by_direction_mₑ": {"along a": 21, "normal to the ab plane": "over 50", "along b": "over 50"}, "electron_density_of_states_mass_mₑ": 35, "effective_density_of_conduction_states_at_300_K_per_cm3": 5.3e+21, "conduction_bottom_at": "zone-boundary point k = (0, 1, 0)", "distance_to_the_next_conduction_band_eV": 0.0, "hole_mass_mₑ": 3.2, "hole_masses_by_direction_mₑ": {"at 15° from [10−1]": 1.7, "at 12° from [101]": 3.0, "along b": "over 50"}, "hole_density_of_states_mass_mₑ": 7.8, "effective_density_of_valence_states_at_300_K_per_cm3": 5.5e+20, "valence_top_at": "near k = (0.34, 0, 0.09)", "distance_to_the_next_valence_band_eV": 0.0}, "structure": {"cell": {"a": 8.391, "b": 13.757, "c": 5.347, "beta": 113.01}, "sites": [["Ce", "4g", 0, 0.233, 0], ["H", "4i", 0.0916, 0, 0.7566], ["H", "4i", 0.3102, 0, 0.982], ["C", "4i", 0.2244, 0, 0.7662], ["P", "8j", 0.2471, 0.3849, 0.369], ["O", "8j", 0.055, 0.362, 0.2903], ["O", "8j", 0.1449, 0.1192, 0.3266], ["O", "8j", 0.1966, 0.1925, 0.7909]], "relaxed_in": "r²SCAN+U (U = 1 eV on Ce)", "starting_structure": "a calculated one from the Materials Project"}, "ground_state": {"method": "r²SCAN+U", "program": "dft", "energy_above_hull_meV_per_atom": 124, "magnetic_order": "none"}, "notes_on_the_results": {"notes": ["Electrons, whose edge lies at the zone-boundary point k = (0, 1, 0): 21.2 mₑ along a, 380 normal to the ab plane and 2200 along b, with a harmonic mean of 60. Their density-of-states mass, with all bands and valleys, is 35.2 mₑ. At the edge's own wavevector, the next band lies 0.08 eV higher. Among the states within 0.1 eV of the edge, that vertical distance falls to zero.", "Holes, whose edge lies at a point near k = (0.34, 0, 0.09): 1.67 mₑ at 15° from [10−1], 2.99 at 12° from [101] and 75 along b, with a harmonic mean of 3.17. Their density-of-states mass, with all bands and valleys, is 7.80 mₑ. At the edge's own wavevector, the next band lies 0.22 eV lower. Among the states within 0.1 eV of the edge, that vertical distance falls to zero.", "With spin–orbit coupling the conduction bottom is at Γ, so the electrons' masses may differ from these.", "The gap of these bands, 1.71 eV, is well under HSE06's with spin–orbit coupling, 2.95, so their edges may be other states than the real ones, or have other shapes.", "The conduction band may be cerium's 4f, which r²SCAN misplaces.", "A check of the slopes at some points suggests that the interpolation makes the electrons about 11% too heavy."], "on_the_method": {"known_error": "We have no test on bands as narrow as its electrons' and holes', whose masses depend strongly on the functional and the U, and whose real carriers often hop as small polarons."}}, "run_times": {"this_property": ["r²SCAN+U single point with band energies, 6 runs (24 atoms, 175 k-points): from 15 s (bands at 2 k-points) to 47 s (bands at 282 k-points) on 16 vCPUs (AMD EPYC), summing to 3.5 min.", "BoltzTraP2, band interpolation and Boltzmann transport (24 atoms, 17 bands, 569 irreducible k-points): 8 s on 4 vCPUs (AMD EPYC).", "Together these used 56 vCPU-minutes."]}}